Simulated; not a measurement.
{"formula": "Li8Ta2O9", "space_group": "P-1", "property": "point defect", "of": {"defect": "Ta vacancy", "site": ["Ta", "2i", 0.1403, 0.1231, 0.8558]}, "method": {"name": "r²SCAN supercell at one k-point, searched from several starting structures in PBEsol, corrected for its size, and set against HSE06's band edges", "program": "VASP 6.6.1, with our DFT code for the band edges and the permittivity, and pydefect 0.10.1 for the correction", "known_error": "This sort of defect wasn't checked systematically, but donors' levels deeper than 0.1 eV were 0.4 eV from measured ones on average, and anion vacancies' 0.6 eV; formation energies were 0.5 eV off for Schottky and Frenkel pairs, nearly all in halides, and a like calculation of neutral oxygen vacancies was 0.8 eV off."}, "notes": ["The band edges are HSE06's, by our DFT code, 5.6 eV apart. Aligned by the mean electrostatic potential, HSE06's valence-band top lies 0.77 eV below r²SCAN's, and its conduction-band bottom 0.31 eV above r²SCAN's, whose gap is 4.49 eV with the supercell's settings. These values leave out spin–orbit coupling, which narrows the ground state's gap by 0.03 eV. Unless it is said below, a deep level stays put while those edges move, so its depth changes by that edge's shift.", "The remaining notes are on the crystal's structure and ground state.", "In a wide-gap oxide of Ti, V, Nb, Ta, Mo or W, the gap in r²SCAN is typically 0 to 15% below the measured edge of absorption, by our tests."], "caution": "Some of these results are doubtful; see the notes after them.", "structure": {"cell": {"a": 5.846, "b": 8.753, "c": 15.172, "alpha": 87.21, "beta": 79.21, "gamma": 70.63}, "sites": [["Li", "2i", 0.0259, 0.1259, 0.0415], ["Li", "2i", 0.0695, 0.6217, 0.4637], ["Li", "2i", 0.0909, 0.878, 0.7354], ["Li", "2i", 0.0976, 0.4095, 0.1404], ["Li", "2i", 0.1726, 0.6242, 0.237], ["Li", "2i", 0.1753, 0.8704, 0.5369], ["Li", "2i", 0.2061, 0.3729, 0.9603], ["Li", "2i", 0.242, 0.9095, 0.3479], ["Li", "2i", 0.287, 0.6269, 0.0493], ["Li", "2i", 0.2897, 0.3757, 0.764], ["Li", "2i", 0.3292, 0.1295, 0.4459], ["Li", "2i", 0.3716, 0.8388, 0.1587], ["Li", "2i", 0.4188, 0.379, 0.5219], ["Li", "2i", 0.4405, 0.877, 0.9794], ["Li", "2i", 0.4481, 0.1237, 0.2623], ["Li", "2i", 0.4727, 0.6602, 0.6468], ["Ta", "2i", 0.0077, 0.375, 0.3487], ["Ta", "2i", 0.1403, 0.1231, 0.8558], ["Ta", "2i", 0.2427, 0.129, 0.6391], ["Ta", "2i", 0.391, 0.6254, 0.8543], ["O", "2i", 0.0223, 0.355, 0.857], ["O", "2i", 0.0361, 0.1384, 0.5549], ["O", "2i", 0.0408, 0.874, 0.2524], ["O", "2i", 0.1021, 0.3766, 0.6591], ["O", "2i", 0.1005, 0.6351, 0.9401], ["O", "2i", 0.1304, 0.1434, 0.3433], ["O", "2i", 0.1459, 0.8889, 0.0632], ["O", "2i", 0.194, 0.6238, 0.7496], ["O", "2i", 0.205, 0.3852, 0.4359], ["O", "2i", 0.2641, 0.8733, 0.8414], ["O", "2i", 0.277, 0.6128, 0.5605], ["O", "2i", 0.3088, 0.3724, 0.247], ["O", "2i", 0.3413, 0.1117, 0.9426], ["O", "2i", 0.3591, 0.8968, 0.6425], ["O", "2i", 0.4217, 0.1255, 0.7501], ["O", "2i", 0.4231, 0.3627, 0.0569], ["O", "2i", 0.4753, 0.8556, 0.441], ["O", "2i", 0.4886, 0.6056, 0.1559]], "relaxed_in": "r²SCAN", "starting_structure": "a guess, made by putting other elements into another crystal's structure, and relaxing or resizing it with learned potentials"}, "values": {"stable_charges": null, "transition_levels": null, "formation_energy_with_fermi_level_at_valence_band_top_eV": null, "formation_energy_with_fermi_level_in_mid_gap_eV": null}, "ground_state": {"method": "r²SCAN", "program": "our DFT code", "energy_above_hull_meV_per_atom": 0, "magnetic_order": "none"}, "notes_on_the_results": {"notes": ["Charges from +3 to −5 were calculated, in a supercell of 152 atoms whose images lie 8.8 Å apart. There, at one mean-value k-point, away from Γ, VASP relaxed 91 defect structures with PBEsol, and then, with r²SCAN, the best at each charge that the defect held. A relaxation stops, often at its first step in the second functional, once it is predicted to gain under 4 meV more in the first or 8 meV in the second, and that gain is counted. One that runs out of steps may have up to 50 meV left. The size correction (after Kumagai and Oba) uses a static permittivity of 15.5 to 18.0 by axis. Of three sites it is on the one that is lowest at a charge of −5, by 0.04 and 0.11 eV in PBEsol. Its other charges were started only there, and on another site its levels may differ. Of the four sites that Ta has, only three were calculated.", "The defect's levels aren't settled, since at a charge of +3, +1, −1 and −3 a run didn't finish or didn't settle.", "The study goes on without counting those runs of the defect, so none of the numbers below is settled. As the Fermi level rises through the gap, the defect's charge goes from +3 to +2, then +1, then 0, then −1, then −2, then −3, then −5. (+3/+2) lies 0.70 eV above the valence-band top and 4.86 eV below the conduction-band bottom. (+2/+1) lies 0.91 eV above the valence-band top and 4.66 eV below the conduction-band bottom. (+1/0) lies 1.04 eV above the valence-band top and 4.52 eV below the conduction-band bottom. (0/−1) lies 1.35 eV above the valence-band top and 4.21 eV below the conduction-band bottom. (−1/−2) lies 2.51 eV above the valence-band top and 3.05 eV below the conduction-band bottom. (−2/−3) lies 2.77 eV above the valence-band top and 2.80 eV below the conduction-band bottom. (−3/−5) lies 4.46 eV above the valence-band top and 1.11 eV below the conduction-band bottom. It takes more than one electron at once (negative U), and there the charge −4 lies 0.42 eV higher.", "At a charge of −5, its 6 nearest O (at first 1.90 to 2.11 Å away) move about 0.25 Å outwards. At a charge of −3, one Li atom nearby moves 2.9 Å, into the empty site, and then has 5 O at 1.89 to 2.14 Å, and two O have formed a bond of 1.54 Å. At a charge of −2, with one unpaired electron and 82% of the atoms' spin on two O, one Li atom nearby moves 3.0 Å, into the empty site, and then has 4 O at 1.82 to 1.97 Å, and two O have formed a bond of 1.43 Å. At a charge of −1, one Li atom nearby moves 3.0 Å, into the empty site, and then has 4 O at 1.79 to 1.94 Å, and 3 atoms have between them formed 2 O–O bonds of 1.47 Å. At a charge of 0, with one unpaired electron and 88% of the atoms' spin on three O, one O atom nearby moves 1.5 Å towards the site, and then has 2 O at 1.36 Å.", "Formation energy, not settled: 3.33 eV with the Fermi level in mid-gap (2.40 eV at the valence-band top and −7.23 eV at the conduction-band bottom), under the conditions of growth that favour the defect most, with a chemical potential, counted from the element at 0 K, of −10.21 eV for Ta, in equilibrium with O₂ gas at 1000 K and 1 bar and solid Li₂O from the Materials Project. Under the conditions that favour it least, it costs 10.21 eV more. Where the energy is below zero, the defect would form until it had moved the Fermi level.", "At a charge of −2 the defect can capture an electron from the conduction-band bottom, which frees 2.80 eV. Its luminescence isn't settled, since its levels aren't, so these numbers are only for information. The atoms then move, by 3.2 amu^½ Å in mass-weighted distance, and give 1.67 eV to phonons, so the emission peaks at 1.13 eV. Of that relaxation, 0.31 eV is the correction for the cell's size, mostly for the ions' polarisation beyond it. The motion and its forces are only those within the cell. By the forces that set off that motion, the phonons' mean energy is 68 meV, and so the Huang–Rhys factor is 25. That makes the band 0.79 eV wide at half its height in the cold, and 0.85 eV at 300 K. The two states' parabolas cross 0.19 eV up, which is the classical barrier to capture without light. Any error in HSE06's gap passes into these energies.", "At a charge of +3, +1, −1 and −3 at least one starting structure didn't settle, or rearranged the whole cell, and is left out. At a charge of −3 or above, the vacancy's holes can bond the anions around it in many ways. So further starting structures brought those anions together, or moved one towards the empty site. The most promising new structures, if any, were also relaxed in r²SCAN, and count where it finds them clearly lower. A still lower one isn't ruled out. At a charge of −5 the correction for the cell's size is 3.4 eV. It takes the charge as a point, and hasn't been tested here at so high a charge, so what rests on that state is less sure than usual.", "At a charge of −3, −2 and −1 it has in effect become Li on Ta's site beside a vacancy of Li. No barrier to that change was calculated, so a plain vacancy may persist, with other levels. Only the nearest neighbours are listed, so longer bonds may be left out."]}, "run_times": {"this_property": ["Our DFT code, r²SCAN single point (76 atoms, 16 k-points): 16 s on 16 vCPUs (AMD EPYC).", "Our DFT code, HSE06 single point with band energies (76 atoms, 12 k-points, bands at 6 k-points): 6.6 min on 32 vCPUs (AMD EPYC).", "Our DFT code, r²SCAN single point with band energies (76 atoms, 30 k-points, bands at 4 k-points): 20 s on 16 vCPUs (AMD EPYC).", "Our DFT code, r²SCAN DFPT Γ-point phonons, permittivity and Born charges with their ground state (76 atoms, 16 k-points, further k-points of its own for the field's response): 7.3 min on 16 vCPUs (AMD EPYC).", "pydefect, finite-size charge corrections, 92 runs: 2 to 5 s each on 4 vCPUs, summing to 5.9 min.", "Its runs, timed or not, include those on the perfect crystal, and any on an element, but not those behind its hull of competing phases."]}}